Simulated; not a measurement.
{"material": "A free film of tetragonal (P4₂/nmc) HfO2 with (001) faces, 6 layers of cations thick, at -3% biaxial strain, bare", "series": ["A free film of tetragonal (P4₂/nmc) HfO2 with (001) faces, 6 layers of cations thick, bare. What changes is the strain.", "A free film of HfO2 with faces that come from the fluorite cube's {100}, 6 layers of cations thick, at -3% biaxial strain, bare. What changes is the phase and its face.", "A free film of a compound in the phase tetragonal (P4₂/nmc) with (001) faces, 6 layers of cations thick, at -3% biaxial strain, bare. What changes is the compound."], "method": "Plane-wave PAW DFT in VASP 6.6.1, with static nuclei and a 600 eV cutoff, on a neutral periodic film of Hf12O24 with 14 Å of vacuum and a dipole correction. It was cut from the crystal's r²SCAN+rVV10 structure (indexed on a cell of 3.565, 3.565 and 5.157 Å at 90.0°, 90.0° and 90.0°), with a face of 4.891 × 4.891 Å at 90.0°. Energies are on a 2×2 k-mesh that is shifted off Γ. Levels are on a 2×2 one with Γ, which can miss a band's edge, and so are HSE06's energies, as differences from r²SCAN+rVV10's. One-shot HSE06 is HSE06's energy and levels on r²SCAN+rVV10's orbitals, without self-consistency. There is no vibrational energy, substrate or electrode. The learned potential PET-MAD, with an electrostatic term of ours, relaxed 148 arrangements of a face on 1 cut between the layers of cations, with the inside held, and then 10 whole films. It also relaxed 8 starts made from the forms that like films take at another thickness or strain, in a smaller cell or in a like compound. With steps from PET-MAD, r²SCAN+rVV10 relaxed 2 structures, and this is the lowest that keeps the phase. The others ended -0.17 eV from it. No larger cell was searched, and no other phase unless this film or a like one fell into it. Every atom was free, with no symmetry. The other functionals' values are single points on that structure and on its crystal's. By our own marks, a film keeps its phase if at most a twentieth of its middle layers' bonds break, as few are new, and as vectors they lie within 0.3 Å of the crystal's on average, and keep 40% of the differences between their lengths. A bond that moves by over 1.2 Å counts as broken.", "known_errors": ["r²SCAN+rVV10's bare surface energies, as means over Wulff shapes, against 17 measured on oxides, nearly all by calorimetry on powders: 28% off on average (our mark is 25%), and 7 are too large in size; the changes between them are 79% off (mark 50%), and 37 of 49 go the right way. This missed our marks. The measurements disagree too: monoclinic ZrO2 has 3.45 J/m² by its heat of solution (Radha et al., 2009), and 1.93 by that of adsorbing water (Drazin and Castro, 2015).", "r²SCAN+rVV10's shifts of the outer atoms, against 18 from diffraction on TiO2, Al2O3, MgO and ZnO: 64% off on average (our mark is 40%), and 12 are too large in size; 16 of 18 have the right sign. This missed our marks.", "The crystals' ionisation energies in HSE06, one-shot or self-consistent, against 9 from photoemission on oxides and GaN: 7% off on average (our mark is 10%), and 3 are too large in size; the changes between them are 71% off (mark 50%), and 24 of 27 go the right way. This missed our marks.", "A search with twice the effort, from another seed, found a lower form, by over 0.02 J/m², in 0 of 40 bare films that keep their phase. The largest gain was 0.00 J/m², or 0% of their mean surface energy.", "The records give the forms so found, but a film with no such start may have missed as much.", "In PBEsol, Quantum ESPRESSO's energies for each area differ from VASP's by 1.1% on average, in 82 of our bare films.", "On average over the 348 of our bare HfO2 films that had both, one-shot HSE06 differs from self-consistent HSE06 by 0.3% in the energy for each area, +0.05 eV (+0.6%) in the ionisation energy and +0.13 eV (+2.5%) in the gap.", "Another code, our DFT code, with its own PAW files, puts the polar, antipolar and tetragonal crystals' r²SCAN+rVV10 energies over the monoclinic's within 2.1 meV per cation of VASP's, and within 3.5%."], "doubts": ["Some of these results are doubtful; see the notes after them."], "thickness_at_the_crystal's_density_nm": 1.57, "r²SCAN+rVV10_phase": "Of the 48 bonds that its middle has as cut, it has broken 0, and it has made 0 new. As vectors they lie 0.04 Å from the crystal's, and have 116% of the differences between their lengths. The coordination there is 6.3. So it keeps its phase. It is only metastable, as another film that was found lies 0.17 eV a cell (14 meV per cation) lower in r²SCAN+rVV10, at the same lattice. Of the 48 bonds that that one's middle has as cut, it has broken 6, and it has made 0 new. As vectors they lie 0.77 Å from the crystal's, and have -159% of the differences between their lengths. The coordination there is 6.3. So it has left its phase, as it was cut. Of the compound's crystals that we calculated, each turned and strained to fit, the nearest to its middle is monoclinic (P2₁/c), with the atoms a root-mean-square 0.27 Å off, and the next is non-polar orthorhombic (Pbcn), at 0.30 Å. That is no close fit.", "energies": {"about": "The film's energy over that of its crystal under the same strain, for the area of its two faces, so it's their mean.", "surface_energy_J_per_m2": {"r²SCAN+rVV10": 1.682, "r²SCAN": 1.375, "PBEsol": 1.34, "LDA": 1.686, "one-shot HSE06": 1.231, "HSE06": 1.226, "spread_as_percent_of_the_main_value": 27}, "the_compound's_usual_phase": "monoclinic (P2₁/c)", "the_film's_energy_over_that_phase's_crystal_meV_per_cation": {"r²SCAN+rVV10": 670.0, "r²SCAN": 628.5, "PBEsol": 586.5, "LDA": 597.6, "one-shot HSE06": 585.8, "HSE06": 582.7}, "its_own_crystal's_part_of_that_meV_per_cation": {"r²SCAN+rVV10": 251.5, "r²SCAN": 286.5, "PBEsol": 253.1, "LDA": 178.2, "one-shot HSE06": 279.6, "HSE06": 277.6}}, "r²SCAN+rVV10_stress": {"about": "The film's stress beyond its crystal's, as the mean of its two faces. It's positive where a face would shrink, and x is along the cell's first axis.", "surface_stress_N_per_m": {"xx": 4.32, "yy": 4.32, "xy": -6.16}, "the_crystal's_own_GPa": {"xx": -20.92, "yy": -20.92, "xy": 0.05}}, "levels_eV": {"the_top's_vacuum_over_the_bottom's": {"r²SCAN+rVV10": 0.0, "r²SCAN": 0.0, "PBEsol": 0.0, "LDA": 0.0, "HSE06": 0.0}, "about_the_edges": "Against the vacuum beside each face. The film's own edges are its last filled and first empty levels, wherever in the film they lie. The crystal's edges are those of the bulk, placed by the mean potential at the middle layers' cations, so they leave out surface states and confinement.", "the_film's_own_edges": {"r²SCAN+rVV10": {"top": {"ionisation_energy": 8.08, "electron_affinity": 3.59}, "bottom": {"ionisation_energy": 8.08, "electron_affinity": 3.59}, "gap": 4.5}, "one-shot HSE06": {"top": {"ionisation_energy": 8.87, "electron_affinity": 3.1}, "bottom": {"ionisation_energy": 8.87, "electron_affinity": 3.1}, "gap": 5.77}, "HSE06": {"top": {"ionisation_energy": 8.83, "electron_affinity": 3.17}, "bottom": {"ionisation_energy": 8.83, "electron_affinity": 3.17}, "gap": 5.66}}, "the_crystal's_edges": {"r²SCAN+rVV10": {"top": {"ionisation_energy": 8.27, "electron_affinity": 3.17}, "bottom": {"ionisation_energy": 8.27, "electron_affinity": 3.17}, "gap": 5.1}, "one-shot HSE06": {"top": {"ionisation_energy": 9.0, "electron_affinity": 2.71}, "bottom": {"ionisation_energy": 9.0, "electron_affinity": 2.71}, "gap": 6.28}, "HSE06": {"top": {"ionisation_energy": 9.03, "electron_affinity": 2.83}, "bottom": {"ionisation_energy": 9.03, "electron_affinity": 2.83}, "gap": 6.19}}}, "r²SCAN+rVV10_structure": {"about": "Coordinations are Hoppe's effective ones, with their weighted bond lengths. An anion's charge is Bader's, with its hydrogens'. A face's anions are those down to 1.2 Å under its outer layer of cations.", "space_group_within_0.05_A": "Pmmn", "its_cut_leaves_two_like_faces": true, "the_crystal": {"coordination": 6.7, "bond_A": 2.111, "bader_charge_e": 2.65, "anions": ["8 O on 4 cations at 2.18 Å, -1.33 e"]}, "layers_of_cations_from_the_top": {"coordination": [4.7, 5.9, 6.3, 6.3, 5.9, 4.7], "bond_A": [2.02, 2.079, 2.096, 2.096, 2.079, 2.02]}, "spacings_between_them_A": [2.673, 2.645, 2.637, 2.645, 2.673], "their_changes_from_the_crystal's_percent": [2.0, 1.0, 0.7, 1.0, 2.0], "each_face's_anions_and_any_foreign_ones_inside": {"top": ["2 O on 2 cations at 1.99 Å", "2 O on 4 cations at 2.20 Å"], "bottom": ["2 O on 2 cations at 1.99 Å", "2 O on 4 cations at 2.20 Å"]}, "cell_A": [[4.891, 0.0, 0.0], [0.0, 4.891, 0.0], [0.0, 0.0, 29.2]], "fractional_positions": {"O": "0.2506 0.7504 0.7611; 0.7506 0.2504 0.7611; 0.2506 0.2505 0.6935; 0.7505 0.7504 0.6935; 0.2505 0.7505 0.6704; 0.7506 0.2503 0.6704; 0.2507 0.2502 0.6003; 0.7507 0.7502 0.6003; 0.2507 0.7502 0.5808; 0.7507 0.2502 0.5808; 0.2508 0.2501 0.5093; 0.7508 0.7501 0.5093; 0.2508 0.7501 0.4907; 0.7508 0.2501 0.4907; 0.2507 0.2501 0.4192; 0.7507 0.7501 0.4192; 0.2507 0.7501 0.3997; 0.7507 0.2501 0.3997; 0.7505 0.7502 0.3296; 0.2506 0.2501 0.3296; 0.2505 0.7501 0.3065; 0.7506 0.2502 0.3065; 0.7505 0.7501 0.2389; 0.2506 0.2501 0.2389", "Hf": "0.5006 0.5004 0.7273; 0.0006 0.0004 0.7272; 0.5007 0.0002 0.6357; 0.0007 0.5002 0.6357; 0.0007 0.0002 0.5452; 0.5007 0.5002 0.5452; 0.0008 0.5001 0.4548; 0.5008 0.0001 0.4548; 0.0007 0.0000 0.3643; 0.5007 0.5000 0.3643; 0.5006 0.0001 0.2728; 0.0006 0.5001 0.2727"}}, "notes_on_the_results": {"doubts": ["No barrier towards the lower film was calculated, so this one may only rest on a shoulder on the way there."]}, "run_times": ["a crystal's r²SCAN+rVV10 relaxation in VASP, with steps from PET-MAD, 7 runs (12 atoms): 264 to 519 s each on 8 vCPUs (AMD EPYC).", "a search of the faces with the learned potential PET-MAD, 2 runs (36 atoms): 150 to 294 s each on 16 vCPUs (Intel Xeon).", "a film's r²SCAN+rVV10 relaxation in VASP, with steps from PET-MAD, 2 runs (36 atoms): 397 to 443 s each on 16 vCPUs (AMD EPYC).", "relaxations with the learned potential PET-MAD, 2 runs (36 atoms): 45 to 71 s each on 8 vCPUs (AMD EPYC, Intel Xeon).", "a film's single points in VASP, in r²SCAN+rVV10, r²SCAN, PBEsol and the LDA, with Bader's charges by critic2 (36 atoms): 576 s on 16 vCPUs (AMD EPYC).", "a film's one-shot HSE06 single point in VASP, after one in r²SCAN+rVV10 (36 atoms): 363 s on 16 vCPUs (AMD EPYC).", "a film's HSE06 single point in VASP, after one in r²SCAN+rVV10 (36 atoms): 1,413 s on 32 vCPUs (AMD EPYC).", "a crystal's single points in VASP, in r²SCAN+rVV10, r²SCAN, PBEsol and the LDA, with Bader's charges by critic2, 3 runs (12 atoms): 167 to 288 s each on 8 vCPUs (AMD EPYC).", "a crystal's one-shot HSE06 single point in VASP, after one in r²SCAN+rVV10, 4 runs (12 atoms): 77 to 173 s each on 8 vCPUs (AMD EPYC).", "a crystal's HSE06 single point in VASP, after one in r²SCAN+rVV10, 2 runs (12 atoms): 555 to 583 s each on 16 vCPUs (AMD EPYC).", "a crystal's HSE06 single point in VASP, after one in r²SCAN+rVV10, 2 runs (12 atoms): 583 to 947 s each on 32 vCPUs (AMD EPYC).", "a crystal's r²SCAN+rVV10 relaxation in VASP, with steps from PET-MAD, 3 runs (12 to 24 atoms): 415 to 482 s each on 16 vCPUs (AMD EPYC).", "a crystal's single points in VASP, in r²SCAN+rVV10, r²SCAN, PBEsol and the LDA, with Bader's charges by critic2 (12 atoms): 176 s on 16 vCPUs (AMD EPYC)."]}